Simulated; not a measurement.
{"formula": "K3AsSe3", "space_group": "P2_13", "property": "band gap under pressure", "method": {"name": "r²SCAN+rVV10, from cells of slightly less and more volume with the shape and atoms relaxed, at 0 K", "program": "dft", "known_error": "In our tests of r²SCAN on nine mostly stiff crystals without moments, the gap's dE/d ln V was on average 1.0 eV from the measured one and its dE/dP 7 meV per GPa, though a soft crystal's error per GPa can be many times that."}, "notes": ["The remaining notes are on the crystal's structure and ground state.", "The gap in r²SCAN+rVV10 is typically 20 to 30% too narrow, by our tests."], "caution": "Some of these results are doubtful; see the notes after them.", "values": {"gap_slope_with_pressure_meV_per_GPa": 1.0, "gap_slope_with_log_volume_eV": -0.02, "least_direct_gap_slope_with_log_volume_eV": 0.02, "hydrostatic_bulk_modulus_GPa": 16.8}, "structure": {"cell": {"a": 9.635}, "sites": [["K", "4a", 0.0755, 0.0755, 0.0755], ["K", "4a", 0.3139, 0.3139, 0.3139], ["K", "4a", 0.8188, 0.8188, 0.8188], ["As", "4a", 0.5248, 0.5248, 0.5248], ["Se", "12b", 0.0045, 0.2123, 0.3977]], "relaxed_in": "r²SCAN+rVV10", "starting_structure": "a calculated one from the Materials Project"}, "ground_state": {"method": "r²SCAN+rVV10", "program": "dft", "energy_above_hull_meV_per_atom": 0, "band_gap_eV": 2.41, "magnetic_order": "none"}, "notes_on_the_results": {"notes": ["With 2% less and more volume (steps of 0.02 in ln V), and the shape and atoms relaxed, the pressure changes by +0.35 and −0.32 GPa, which is a bulk modulus of 16.8 GPa.", "The r²SCAN+rVV10 gap changes by 0 meV when squeezed and by −1 meV when stretched, so dE/d ln V is −0.02 eV and dE/dP is 1.0 meV per GPa.", "The least direct gap changes by −1 meV when squeezed and by 0 meV when stretched, so its dE/d ln V is 0.02 eV and its dE/dP is −1.0 meV per GPa.", "A slope of under 1 eV in the volume is within the method's error, so even its sign is unsure."]}, "run_times": {"this_property": ["r²SCAN+rVV10 relaxation in a fixed cell, 3 runs (28 atoms, 54 k-points): from 37 s (3 steps) to 48 s (5 steps) on 16 vCPUs (AMD EPYC), summing to 2.1 min.", "r²SCAN+rVV10 single point with band energies, 3 runs (28 atoms, 3×3×3 k-mesh, bands at 28 k-points): 34 to 36 s each on 16 vCPUs (AMD EPYC), summing to 1.7 min.", "Together these used 62 vCPU-minutes."]}}